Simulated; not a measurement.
{"formula": "BP", "space_group": "F-43m", "property": "the optical frequencies, with the atoms that move in each", "method": {"name": "lattice dynamics at Γ, starting from the crystal as relaxed in revPBE", "program": "our DFT code", "run_in": "revPBE", "as_run": ["Our DFT code calculated the vibrations at Γ by perturbation theory in revPBE, for the relaxed crystal."], "in_general": "The harmonic frequencies at the zone centre of the primitive cell are calculated in the ground state's own method and magnetic order, for a metal or an insulator. They leave out the longitudinal shift, anharmonicity and the rest of the zone, so they can't show that a crystal is stable. Against 15 or more crystals' measurements, r²SCAN's and HSE06's highest frequency was typically 2 or 3% off, more if soft. Our DFT code gives the force constants, or VASP the forces on displaced atoms, from which our own scripts take them. The scripts impose the crystal's symmetry and the acoustic sum rule, and find the modes."}, "notes": ["Our DFT code calculated the vibrations at Γ by perturbation theory in revPBE, for the relaxed crystal."], "structure": {"cell": {"a": 4.569}, "sites": [["B", "4a", 0, 0, 0], ["P", "4c", 0.25, 0.25, 0.25]], "relaxed_in": "revPBE", "starting_structure": "a measured one from the Crystallography Open Database"}, "values": {"lowest_optical_vibration_at_Γ_in_cm⁻¹": 793, "highest_vibration_at_Γ_without_the_longitudinal_shift_in_cm⁻¹": 793}, "notes_on_the_results": {"notes": ["Optical vibrations at Γ in cm⁻¹: 793 (×3). Its kinetic energy is 74% B and 26% P. In a polar crystal these are the transverse frequencies.", "Each element's frequency in cm⁻¹, if one of its atoms moved in every primitive cell, all in step, with the other atoms held, as a root mean square over sites and directions: B 683 and P 404. That leaves out the forces between an atom and its own copies, the nearest 3.2 Å away, so an atom that moved alone could be far faster. The root mean square of all the frequencies at Γ, with the three acoustic ones as zero, is 561 cm⁻¹."]}, "run_times": {"this_calculation": ["Our DFT code, revPBE DFPT Γ-point phonons with their ground state (2 atoms, 7×7×7 k-mesh): 2 s on 4 vCPUs (Intel Xeon)."]}}